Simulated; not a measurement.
{"material": "amorphous SiO₂/largely crystalline HfO₂ with an oxide layer of 75% B and 25% Pm", "family": "dipole layers between amorphous silica and largely crystalline hafnia", "design": {"dopant": "B", "codopant": "Pm", "share": 25}, "added_cations_1e14_per_cm2": {"B": 5.44, "Pm": 1.81}, "method": "Learned potentials made this structure. NEP89 quenched the two films, and PET-MAD relaxed them, and then, with every mass set to 25 u, melted the middle of the stack at 5000 K, held it at 3200 K for 4.5 ps, cooled it to 1400 K in 9 ps and then to 100 K, and relaxed it. r²SCAN in our DFT code at 500 eV (PAW, Γ point, dipole correction) then relaxed it for up to 12 steps, towards 0.12 eV/Å. Atoms tagged 0 stayed where the potentials put them, and those tagged 2 moved as one body. The undoped stacks' and crystalline oxides' values were calculated beforehand in our DFT code, with the same PAW files. A threshold shift is the vacuum step of a blank, which is the same stack with a layer of HfO₂, less this stack's. The learned potential is poor for open 4f shells, so it melted La in place of Pm, and only the DFT relaxation tells the two apart. There Pm is trivalent, with its 4f electrons held in the core, so their levels are left out of the gap.", "check_against_measurements": "This method missed its check: for six elements, differences between mean shifts were 0.32 V off, where 0.25 was allowed and predicting no change gives 0.44. That supports a large change's direction, and not its size. The other quantities are unchecked. No measured shift was compared for B. No measured shift was compared for Pm.", "limits": "There is no silicon channel, gate metal or fixed charge, and the layer was put at the interface by hand. The potentials have no explicit long-range electrostatics. PET-MAD's energies favour large dipoles more than r²SCAN's do, so it probably exaggerates differences between layers. The slab's free faces can set its gap. The melt's height is fixed by an assumed volume for each oxide, which the added thickness mostly repeats.", "note": "This is one small glass. Its step scatters from glass to glass by 0.6 to 1.2 V, depending on the layer, so only the mean of many is a prediction. A state's shares are as our DFT code divides it among the atoms, and another division would give other shares.", "caution": "Some of these results are doubtful; see the notes after them.", "zero_of_the_shifts": "The blank only adds HfO₂ to HfO₂, which should shift nothing, yet its vacuum step lies 0.26 ± 0.05 V from that of the stack with no layer, for an unknown cause. So the zero of these shifts is unsure by about that much, and those from the blank were mostly more negative than the measured ones.", "threshold_shift_of_all_cells_V": {"mean": -0.311, "standard_error": 0.077, "cells": 128, "mean_from_the_stack_with_no_layer": -0.047}, "r2SCAN": {"vacuum_step_hafnia_less_silica_eV": -1.11, "slab_gap_eV": 4.216, "highest_filled_state_shares": {"O": 0.94, "Si": 0.03, "Hf": 0.0, "B": 0.0, "Pm": 0.03}, "lowest_empty_state_shares": {"O": 0.39, "Si": 0.0, "Hf": 0.6, "B": 0.0, "Pm": 0.0}, "threshold_shift_V": 0.112, "largest_force_left_eV_per_angstrom": 0.11, "dopants": {"B": {"effective_coordination_number": 2.93, "oxygen_bond_angstrom": 1.369, "share_of_its_oxygens_on_Si": 0.07, "share_of_its_oxygens_on_Hf": 0.87}, "Pm": {"effective_coordination_number": 4.57, "oxygen_bond_angstrom": 2.353, "share_of_its_oxygens_on_Si": 0.64, "share_of_its_oxygens_on_Hf": 0.64}}, "Si_O_Si_bridges": 44, "oxygens_on_one_Si": 8, "O_O_bonds": 0}, "structure_from_the_learned_potentials": {"cell_angstrom": [10.5, 10.5, 29.0], "elements": "O O Si Si Si Si O Si O O O Si O O O O O O O O Si Si Si Si O O O O O O O Si O O O O O O Si O Si O O O Si Si Si Si O O Si Si Si O O O Si O O O O O O Si Si Si O O O O O O Hf O O O Hf O Hf O O Hf Hf O Hf O O O O Hf O Hf Hf O O O O O O O O O O O O O O O O Hf O O Hf Hf O Hf O O O O Hf Hf Hf O Hf Hf Hf Hf O O O O O O Hf O O O O Hf Hf O O Hf B O O O Pm O O B B O B O Pm O B O O O O B", "tags": "01000011111001110101001001000010001001101101101111101111101100010011000011211122222122212221112211222121211111121222211212121221121122211211212111111111111111111111", "positions_angstrom": [[1.488, 1.186, 7.076], [3.788, 1.348, 10.249], [5.208, 3.607, 6.42], [2.001, 6.512, 8.641], [0.108, 1.765, 7.771], [2.524, 10.424, 6.85], [0.12, 3.83, 11.231], [7.967, 1.019, 11.932], [3.22, 4.995, 12.708], [3.592, 0.981, 12.89], [7.02, 2.252, 12.29], [10.142, 4.735, 8.071], [2.964, 9.984, 8.369], [7.891, 8.397, 10.774], [5.374, 9.5, 10.036], [8.926, 7.4, 16.099], [0.076, 7.246, 5.277], [9.175, 8.152, 13.028], [6.92, 10.474, 6.289], [1.989, 9.147, 16.634], [5.449, 0.636, 6.623], [6.545, 5.991, 6.562], [4.477, 5.386, 11.797], [3.738, 6.014, 6.285], [5.057, 3.62, 8.037], [6.598, 3.768, 10.064], [7.717, 6.801, 5.806], [5.443, 2.107, 5.944], [2.614, 6.814, 5.453], [1.752, 9.341, 5.919], [2.2, 7.281, 10.055], [5.653, 4.68, 9.1], [9.348, 0.839, 7.262], [1.266, 7.563, 7.645], [7.788, 10.417, 13.094], [9.539, 5.99, 7.25], [3.376, 6.123, 7.87], [2.637, 9.821, 11.006], [9.421, 4.866, 10.879], [9.103, 8.836, 6.392], [3.63, 1.219, 14.535], [0.195, 1.79, 9.39], [10.342, 3.314, 7.29], [9.493, 1.49, 11.763], [6.845, 3.721, 11.669], [9.23, 7.217, 6.206], [2.823, 0.881, 11.484], [8.222, 9.095, 13.928], [4.527, 5.23, 10.156], [9.118, 4.538, 9.314], [0.163, 2.239, 10.954], [4.172, 0.146, 9.248], [1.793, 8.365, 11.23], [8.205, 4.561, 11.885], [9.749, 6.426, 11.059], [0.205, 8.76, 11.027], [9.339, 7.946, 11.433], [7.96, 9.428, 8.486], [1.52, 1.746, 11.637], [7.472, 0.466, 10.509], [6.523, 4.466, 5.994], [3.907, 4.44, 5.858], [3.986, 0.092, 6.103], [7.083, 9.535, 9.877], [1.427, 7.761, 6.028], [8.323, 10.082, 7.06], [5.596, 4.337, 12.45], [5.079, 6.822, 12.192], [5.176, 6.732, 6.095], [1.083, 5.178, 8.681], [6.45, 5.825, 8.213], [5.37, 0.556, 8.242], [7.535, 4.474, 19.246], [1.471, 7.73, 19.363], [7.399, 4.164, 21.901], [4.061, 10.186, 14.891], [5.692, 2.224, 16.775], [3.063, 2.629, 18.904], [7.399, 7.945, 23.28], [0.404, 6.699, 21.698], [3.899, 4.17, 21.91], [5.65, 5.281, 22.184], [3.897, 7.948, 23.286], [6.871, 8.297, 14.305], [5.649, 0.037, 22.192], [0.399, 4.169, 21.91], [9.149, 1.4, 23.672], [3.499, 9.271, 18.717], [2.148, 1.404, 23.68], [3.899, 2.7, 23.304], [5.649, 1.402, 23.67], [0.106, 1.98, 19.689], [7.435, 1.133, 19.569], [10.21, 5.534, 15.39], [2.149, 9.097, 23.717], [2.149, 3.849, 23.723], [5.514, 8.003, 19.902], [6.131, 9.276, 16.711], [9.145, 3.845, 23.722], [0.402, 9.423, 21.9], [3.891, 1.451, 21.717], [0.687, 3.748, 18.826], [2.148, 6.654, 23.663], [7.199, 3.114, 15.861], [7.398, 1.447, 21.715], [6.213, 2.807, 18.789], [9.004, 9.587, 15.286], [9.154, 5.41, 20.049], [6.8, 7.116, 18.093], [1.14, 9.464, 18.343], [9.27, 0.37, 20.027], [3.887, 6.699, 21.7], [3.944, 9.21, 16.629], [0.401, 7.947, 23.285], [5.651, 9.092, 23.712], [2.149, 0.042, 22.198], [7.399, 9.419, 21.894], [1.916, 0.254, 20.05], [4.782, 2.286, 14.895], [3.897, 9.424, 21.9], [1.679, 2.654, 16.99], [0.399, 2.7, 23.304], [4.113, 4.413, 18.95], [9.15, 6.65, 23.652], [3.782, 0.803, 19.4], [9.149, 5.28, 22.184], [2.149, 5.287, 22.189], [3.557, 7.427, 19.716], [5.7, 5.038, 20.023], [5.652, 3.846, 23.723], [0.018, 3.279, 16.119], [2.45, 5.366, 20.064], [5.647, 6.652, 23.65], [0.401, 1.452, 21.717], [7.399, 2.698, 23.3], [4.588, 7.46, 15.653], [3.915, 6.274, 18.212], [9.148, 9.09, 23.71], [7.864, 4.814, 17.352], [6.562, 7.276, 16.066], [9.15, 0.036, 22.193], [2.325, 1.702, 15.348], [7.397, 6.693, 21.696], [0.52, 5.775, 19.371], [9.872, 6.378, 16.394], [4.328, 0.745, 17.4], [0.754, 1.125, 17.976], [5.602, 0.43, 20.119], [4.027, 4.909, 14.827], [8.699, 2.786, 19.551], [10.465, 6.325, 17.591], [9.334, 8.763, 16.326], [6.495, 8.075, 19.012], [4.487, 3.851, 17.042], [7.263, 4.41, 16.18], [9.874, 9.128, 17.478], [4.572, 8.747, 12.911], [6.549, 5.365, 15.451], [0.531, 4.48, 15.771], [7.206, 9.338, 18.822], [2.4, 7.977, 12.645], [1.909, 4.588, 15.964], [7.174, 0.757, 17.512], [6.866, 9.935, 17.626]]}, "structure_after_r2SCAN": {"cell_angstrom": [10.5, 10.5, 29.0], "elements": "O O Si Si Si Si O Si O O O Si O O O O O O O O Si Si Si Si O O O O O O O Si O O O O O O Si O Si O O O Si Si Si Si O O Si Si Si O O O Si O O O O O O Si Si Si O O O O O O Hf O O O Hf O Hf O O Hf Hf O Hf O O O O Hf O Hf Hf O O O O O O O O O O O O O O O O Hf O O Hf Hf O Hf O O O O Hf Hf Hf O Hf Hf Hf Hf O O O O O O Hf O O O O Hf Hf O O Hf B O O O Pm O O B B O B O Pm O B O O O O B", "tags": "01000011111001110101001001000010001001101101101111101111101100010011000011211122222122212221112211222121211111121222211212121221121122211211212111111111111111111111", "positions_angstrom": [[1.488, 1.186, 7.076], [3.747, 1.381, 10.188], [5.208, 3.607, 6.42], [2.001, 6.512, 8.641], [0.108, 1.765, 7.771], [2.524, 10.424, 6.85], [0.125, 3.841, 11.217], [7.925, 1.058, 11.914], [3.229, 5.108, 12.682], [3.591, 0.848, 12.766], [6.965, 2.28, 12.276], [10.142, 4.735, 8.071], [2.964, 9.984, 8.369], [7.88, 8.42, 10.759], [5.361, 9.537, 10.068], [8.813, 7.227, 15.876], [0.076, 7.246, 5.277], [9.146, 8.178, 12.996], [6.92, 10.474, 6.289], [1.829, 8.942, 16.434], [5.449, 0.636, 6.623], [6.545, 5.991, 6.562], [4.481, 5.452, 11.749], [3.738, 6.014, 6.285], [5.057, 3.62, 8.037], [6.615, 3.801, 10.071], [7.717, 6.801, 5.806], [5.443, 2.107, 5.944], [2.614, 6.814, 5.453], [1.752, 9.341, 5.919], [2.187, 7.268, 10.056], [5.653, 4.68, 9.1], [9.348, 0.839, 7.262], [1.266, 7.563, 7.645], [7.716, 10.43, 13.048], [9.539, 5.99, 7.25], [3.376, 6.123, 7.87], [2.607, 9.816, 10.887], [9.418, 4.873, 10.877], [9.103, 8.836, 6.392], [3.518, 1.065, 14.403], [0.179, 1.787, 9.39], [10.342, 3.314, 7.29], [9.452, 1.528, 11.76], [6.834, 3.765, 11.68], [9.23, 7.217, 6.206], [2.778, 0.862, 11.39], [8.102, 9.072, 13.84], [4.483, 5.17, 10.124], [9.115, 4.542, 9.312], [0.138, 2.248, 10.952], [4.172, 0.146, 9.248], [1.769, 8.377, 11.192], [8.218, 4.564, 11.902], [9.733, 6.44, 11.038], [0.185, 8.771, 10.994], [9.325, 7.958, 11.406], [7.96, 9.428, 8.486], [1.489, 1.722, 11.631], [7.462, 0.499, 10.48], [6.523, 4.466, 5.994], [3.907, 4.44, 5.858], [3.986, 0.092, 6.103], [7.079, 9.56, 9.87], [1.427, 7.761, 6.028], [8.323, 10.082, 7.06], [5.603, 4.431, 12.45], [5.097, 6.912, 11.947], [5.176, 6.732, 6.095], [1.083, 5.178, 8.681], [6.45, 5.825, 8.213], [5.37, 0.556, 8.242], [7.407, 4.299, 19.04], [1.334, 7.537, 19.166], [7.249, 3.968, 21.689], [3.969, 10.031, 14.749], [5.551, 2.045, 16.601], [2.93, 2.442, 18.739], [7.25, 7.749, 23.068], [0.254, 6.502, 21.486], [3.749, 3.974, 21.698], [5.5, 5.085, 21.972], [3.747, 7.752, 23.073], [6.736, 8.25, 14.111], [5.5, -0.16, 21.98], [0.249, 3.973, 21.698], [8.999, 1.203, 23.46], [3.351, 9.083, 18.514], [1.998, 1.208, 23.468], [3.749, 2.504, 23.092], [5.499, 1.205, 23.458], [-0.018, 1.782, 19.48], [7.302, 0.969, 19.366], [10.15, 5.401, 15.128], [1.999, 8.9, 23.504], [1.999, 3.652, 23.511], [5.378, 7.794, 19.683], [5.947, 9.068, 16.56], [8.996, 3.648, 23.51], [0.252, 9.227, 21.688], [3.742, 1.255, 21.505], [0.555, 3.557, 18.588], [1.998, 6.458, 23.451], [7.054, 2.937, 15.684], [7.248, 1.25, 21.503], [6.11, 2.628, 18.588], [8.782, 9.488, 15.271], [9.022, 5.23, 19.836], [6.676, 6.917, 17.87], [1.002, 9.274, 18.154], [9.139, 0.19, 19.808], [3.737, 6.503, 21.487], [3.777, 8.996, 16.438], [0.251, 7.75, 23.073], [5.501, 8.896, 23.5], [1.999, -0.154, 21.986], [7.249, 9.223, 21.682], [1.755, 0.068, 19.841], [4.63, 2.164, 14.756], [3.747, 9.227, 21.688], [1.524, 2.473, 16.769], [0.249, 2.503, 23.092], [3.949, 4.24, 18.771], [9.0, 6.453, 23.44], [3.638, 0.611, 19.199], [8.999, 5.084, 21.972], [1.999, 5.09, 21.977], [3.417, 7.246, 19.516], [5.55, 4.844, 19.816], [5.502, 3.65, 23.51], [-0.094, 3.13, 15.845], [2.301, 5.178, 19.855], [5.497, 6.456, 23.438], [0.251, 1.255, 21.505], [7.249, 2.501, 23.088], [4.47, 7.254, 15.415], [3.755, 6.107, 18.0], [8.998, 8.893, 23.498], [7.781, 4.621, 17.157], [6.462, 7.13, 15.842], [9.001, -0.16, 21.981], [2.165, 1.484, 15.147], [7.247, 6.497, 21.484], [0.371, 5.591, 19.141], [9.773, 6.206, 16.15], [4.164, 0.57, 17.204], [0.624, 0.94, 17.755], [5.463, 0.252, 19.904], [3.938, 4.862, 14.782], [8.579, 2.61, 19.363], [10.344, 6.125, 17.357], [9.179, 8.58, 16.21], [6.37, 7.869, 18.802], [4.344, 3.674, 16.883], [7.132, 4.232, 16.009], [9.729, 8.884, 17.374], [4.52, 8.757, 12.78], [6.392, 5.198, 15.311], [0.449, 4.326, 15.511], [7.083, 9.126, 18.627], [2.38, 8.053, 12.616], [1.826, 4.406, 15.733], [7.013, 0.552, 17.318], [6.706, 9.735, 17.455]]}, "notes_on_the_results": {"known_limit": "Where our DFT code holds a lanthanide's 4f shell in the core, it uses pslibrary's PAW files with an added f projector. That projector was set by agreement with VASP, so a repeat in VASP isn't wholly independent. "}, "run_times": ["melt and quench of 2 cells with the learned potential PET-MAD, 64 runs (164 atoms): 3,337 to 7,454 s each on 4 vCPUs (AMD EPYC).", "r²SCAN relaxation in our DFT code, 128 runs (164 atoms): 127 to 736 s each on 16 vCPUs (AMD EPYC, Intel Xeon).", "HSE06 single point in our DFT code, 4 runs (164 atoms): 388 to 731 s each on 16 vCPUs (AMD EPYC, Intel Xeon)."]}